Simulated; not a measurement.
{"formula": "Zn2Cr3O8", "space_group": "P-1", "property": "Bader charges", "method": {"name": "r²SCAN+U (U = 1 eV on Cr), with Bader's analysis of the density", "program": "our DFT code", "known_error": "In our tests on over 100 crystals, our DFT code's and VASP's mean charges of an element differed by 0.01 e in the median, and by about 0.3 e at most, in perchlorates, where our DFT code's match a calculation with all the electrons."}, "notes": ["Sites are numbered by element in the order of the structure's list, and are given only where an element's atoms differ by 0.05 e or more.", "A Bader charge is not an oxidation state: in a salt it's usually smaller, and in an alloy it also counts how the atoms share the space.", "Our own script averages the atoms' charges, and gives any maximum of the density on a bond between two like atoms of a non-metal or metalloid to those atoms.", "The remaining notes are on the crystal's structure and ground state.", "r²SCAN+U can choose the wrong magnetic order, or give one to a crystal that really has none.", "With a U, an order of the d orbitals can distort a crystal far more than it really does."], "values": {"mean_charges_e": {"Zn": 1.39, "Cr": 2.06, "O": -1.12}, "charges_of_unlike_sites_e": {"O1": -1.1, "O2": -1.21, "O3": -1.1, "O4": -1.07}, "mean_basin_volumes_Å3": {"Zn": 10.5, "Cr": 6.8, "O": 12.0}}, "structure": {"cell": {"a": 4.978, "b": 5.828, "c": 5.841, "alpha": 60.27, "beta": 71.6, "gamma": 89.42}, "sites": [["Zn", "2i", 0.1471, 0.6863, 0.6256], ["Cr", "1a", 0, 0, 0], ["Cr", "2i", 0.4874, 0.2597, 0.0039], ["O", "2i", 0.2451, 0.8626, 0.8047], ["O", "2i", 0.2544, 0.8916, 0.2193], ["O", "2i", 0.2638, 0.335, 0.7864], ["O", "2i", 0.2831, 0.3824, 0.2215]], "relaxed_in": "r²SCAN+U (U = 1 eV on Cr)", "starting_structure": "a calculated one from the Alexandria database"}, "ground_state": {"method": "r²SCAN+U", "program": "our DFT code", "energy_above_hull_meV_per_atom": 81, "magnetic_order": "ferromagnetic"}, "notes_on_the_results": {"notes": ["The remaining notes are on the crystal's structure and ground state.", "The crystal's relaxation began in space group C2/m with 13 atoms in the primitive cell, and didn't keep that symmetry.", "Another structure of this formula, one from the Materials Project in space group P6_3mc, lies 10 meV per atom below the crystal.", "In our tests on oxides of tetravalent or pentavalent Cr, so narrow a gap in r²SCAN with a U was typically a quarter of HSE06's. So it may be several times too narrow, though the only one that we could set against measurement was too wide."]}, "run_times": {"this_property": ["Our DFT code, r²SCAN+U single point with Bader charges (13 atoms, 384 k-points, spin-polarised): 64 s on 16 vCPUs (AMD EPYC)."]}}